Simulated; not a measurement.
{"formula": "Ti2NbPt", "space_group": "Ama2", "property": "electric field gradients and quadrupole couplings", "method": {"name": "r²SCAN", "program": "dft", "known_error": "These runs use the DFT code's usual PAW data, as the ground state did."}, "notes": ["The gradients are for atoms at rest. Vzz is the tensor's principal value of largest size. A coupling is the size of eQVzz/h, for the isotope's tabulated quadrupole moment Q (Stone, IAEA, INDC(NDS)-0833, 2021). A site's number counts its element's sites in the structure's order.", "Spin–orbit coupling is left out, which can move the gradients at and beside Pt. In our tests it moved some heavy elements' by next to nothing, and Bi's in Bi₂Se₃ by over half.", "We haven't compared a gradient at Pt with measurement, so the known error doesn't cover it.", "The gradients are those of the magnetic state, whose order, uneven filling of the orbitals or slight distortion can give a site a gradient or an asymmetry that the structure's symmetry forbids. Where it makes a site's atoms differ, the largest is given. An NQR line leaves out the hyperfine field of that order, which would split it."], "caution": "Some of these results are doubtful; see the notes after them.", "structure": {"cell": {"a": 5.122, "b": 7.149, "c": 7.136}, "sites": [["Ti", "4a", 0, 0, 0], ["Ti", "4b", 0.25, 0.1232, 0.3698], ["Nb", "4b", 0.25, 0.3731, 0.1201], ["Pt", "4b", 0.25, 0.2505, 0.7463]], "relaxed_in": "r²SCAN", "starting_structure": "a calculated one from the Open Quantum Materials Database"}, "values": {"sites": {"Ti1": {"Vzz_1e21_V_per_m2": 3.08, "asymmetry": 0.06, "isotope": "49Ti", "quadrupole_coupling_size_MHz": 18.4, "highest_NQR_line_MHz": 3.94}, "Ti2": {"Vzz_1e21_V_per_m2": 2.23, "asymmetry": 0.33, "isotope": "49Ti", "quadrupole_coupling_size_MHz": 13.3, "highest_NQR_line_MHz": 2.82}, "Nb": {"Vzz_1e21_V_per_m2": 13.9, "asymmetry": 0.1, "isotope": "93Nb", "quadrupole_coupling_size_MHz": 108, "highest_NQR_line_MHz": 18.0}, "Pt": {"Vzz_1e21_V_per_m2": -2.91, "asymmetry": 0.23, "Vzz_axis": "at 13° to its shortest bond (to Ti)"}}}, "ground_state": {"method": "r²SCAN", "program": "dft", "energy_above_hull_meV_per_atom": 0, "magnetic_order": "antiferromagnetic"}, "notes_on_the_results": {"notes": ["By Löwdin's projections in the DFT code, Pt's d orbitals hold 8.79 electrons, and dxy + dx²−y² − (dxz + dyz)/2 − dz² is 0.00, with z along the axis of Vzz. These counts move charge from anions to cations, so they compare only between sites with like neighbours, and to about 0.03 electron. A positive imbalance makes Vzz more positive, but uneven p orbitals, which aren't counted, often outweigh it.", "The gradient at Pt is what is left of large parts that cancel.", "At Ti1, Ti2 and Nb, a coarser mesh of k-points may change the gradient by up to a quarter, or by 0.04 × 10²¹ V/m² where it is small.", "The remaining notes are on the crystal's structure and ground state.", "DFT often gives a metal weak moments that the real one lacks, so this one's may not be real."]}, "run_times": {"this_property": ["r²SCAN single point with electric field gradients (16 atoms, 756 k-points, spin-polarised): 72 s on 16 vCPUs (Intel Xeon).", "r²SCAN single point with electric field gradients on a coarser k-mesh as a check (16 atoms, 350 k-points, spin-polarised): 43 s on 16 vCPUs (Intel Xeon).", "r²SCAN single point, 2 runs (16 atoms, 384 k-points, spin-polarised): 76 s to 2.5 min each on 16 vCPUs (AMD EPYC).", "Together these used 91 vCPU-minutes."]}}